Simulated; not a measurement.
{"subject": "A step of wet etching: the In–O bond of In(OH)F(H₂O)–OIn(OH)₂(H₂O), attacked in water by HF with H₃O⁺, with 3 further water molecules", "context": "The cluster is a free molecule that stands for one site of In₂O₃, with no lattice to hold it. A metal starts with at most four neighbours here, fewer than it has in many solids, and so may react far more easily than its film. Its levels include its uptake of water, which is taken to be fast, so they aren't like for like with a nonmetal's. It can take up only the case's own few waters, which it shares with any second metal, so it may still have too few. The etchant is met in acidified HF. Clusters and etchants are crossed systematically, so this needn't be a workable etch, and one step's rate isn't a film's etch rate.", "cluster_smiles": "[OH][In]([OH])(<-[OH2])[O:2][In:1]([OH])(<-[OH2])[F]", "etchant_smiles": "[FH:3].[OH3+]", "numbered_atoms": "1 is the centre, 2 leaves it, and 3 or an atom like it attacks. Protons on N, O, S and halogens are free to move, so the names are of the starting forms.", "total_charge": 1, "method": {"search": "A learned potential (OrbMol-v2), with a correction for the solvent that we fitted to DFT, searched at random for the complexes, intermediates and saddles, with protons passing directly or by way of the other molecules. It kept only paths on which the named etchant breaks the named bond, though a water may bind the centre too, and which leave the cluster's other bonds whole. So an attack by another of the molecules, on another bond or on a capping group may be faster. It also left out structures with a further bridge to a metal, which can be much lower. Most of that search ran on a quicker network that we taught to copy the potential, which then refined the lowest. A second search tried more of the waters on each metal, and other ways of sharing them and their protons, at the minima and saddles of the likelier paths, and a third did so again at those that then seemed to decide the barrier. DFT converged those that seemed clearly lower, and ωB97M-V chose among them. B3LYP-D4 binds each of a metal's ligands about 10 kJ/mol more weakly than ωB97M-V. That, and its liking for H₃O⁺, were then allowed for in choosing those forms, the paths and the side wells. All structures are closed shells, so no path by way of radicals, or of the solid's own electrons and holes, was searched.", "structures_and_vibrations": "B3LYP-D4 in PySCF, in a C-PCM continuum of water with SMD's radii (but at least 2 Å for metals), then converged the lowest candidates, followed each saddle downhill to both its ends by relaxations in short steps, and gave the vibrations, by differences of its forces. Its basis is def2-SVP on H to F, and def2-TZVP on heavier atoms without the main groups' f functions, with diffuse functions on N, chalcogens and halogens. Every structure, vibration and energy here is from DFT or beyond. ", "energies": "Final energies are single points by PySCF, in the def2-TZVPD basis with density fitting, in SMD's continuum of water at 25 °C, with SMD18's radii for Br and I and at least 2 Å for each metal. Elements past Kr have def2's scalar-relativistic core potentials, and there is no other relativity, no spin–orbit coupling and no counterpoise correction. The second continuum is C-PCM, with 1.2 times the van der Waals radii (1.32 Å for H, and at least 2.4 Å for metals) and no surface tensions. The values in a vacuum are on the same structures. There most ions with two or more negative charges don't bind their last electrons, which only the basis holds in. CCSD(T) is a composite estimate of its basis limit in a vacuum, with ωB97M-V's solvation energy added: Hartree–Fock in quadruple zeta, MP2's correlation extrapolated from triple and quadruple zeta (both by PySCF), and Psi4's DLPNO-CCSD(T) less its local MP2 in triple zeta, with its normal cut-offs, but for a tight one on pairs and looser ones on triples. The bases are jun-cc-pV(n+d)Z for H, B to F and Al to Cl, cc-pwCVnZ for the d block, and aug-cc-pwCVnZ less its highest diffuse shell for the heavier p block, with core potentials from Cu on. The d block's outer cores and the heavier p block's d shells are correlated, and other cores are frozen. On 14 small reactions of ours, the local approximation was 0.014 eV (0.6% of their mean size) from canonical CCSD(T) on average, and at most 0.04 eV (3%), and bound every complex a little too weakly.", "charges_and_bond_orders": "Charges, Wiberg's bond orders (both in intrinsic atomic orbitals) and frontier levels are ωB97M-V's in SMD. Atoms are numbered by their lines in that point's own structure, and angles are in degrees.", "free_energies": "A free energy adds to each method's energy the zero-point and thermal terms of a rigid rotor and harmonic oscillator, with Grimme's free-rotor entropy for soft modes, at 1 mol/L. Each state is the lowest arrangement that was found for it, with no symmetry number or entropy of conformers, so values are for one bond. Changes of conformer and of hydrogen bonds, the moves of protons away from an intermediate's centre or within the reactants' and products' complexes, and a metal's uptake of water are all taken to be fast.", "barriers_and_rates": "The barrier is the largest rise in free energy along the path, from the separate reactants, their complex, or any intermediate that is reached before that rise's top. B3LYP-D4, with estimated thermal terms, judges which minima off the path are so reached. But where such a minimum seemed deep enough to raise the barrier, and its way in lay within about 30 kJ/mol of that top, ωB97M-V at 25 °C settles it for all methods. Every method's barrier is along the path that is lowest by ωB97M-V, which needn't be its own lowest. Rates are Eyring's, with no tunnelling or recrossing. The continuum is that of pure water at 25 °C at every temperature, which is a rough stand-in for a hot or concentrated bath, and its own entropy is counted in the energy. Bringing molecules together costs a gas's entropy here, so a barrier from the separate reactants probably grows too fast with temperature, by roughly 15 kJ/mol in 100 K, and these rates give no reliable activation energy."}, "known_errors": "These calculations missed their check against measurements, in every method. On 31 measured rates of molecules in water, ωB97M-V's barriers are 13 kJ/mol (17%) off on average, which is over a hundredfold in rate. It orders 49 of 53 clearly different pairs of molecules' rates rightly, but its differences are about as far off as the measured ones are large. Against 19 etch rates of Si, Ge and their compounds, each taken as one site's barrier, it's 27 kJ/mol (30%) off, and orders only 16 of 21 clear pairs rightly, so it doesn't predict selectivities. Its 22 activation energies are 30 kJ/mol (51%) too low on average. No molecule tested an oxidation, fluoride's attack on Si, or any bond of Si or Ge but Si–O, and nothing tested HfO₂, ZrO₂, a low-k film or any III–V compound but AlN. For metals, ωB97M-V's barriers are 15 kJ/mol (29%) too low on average for eight exchanges on dissolved Al and Ga. Against nine etch rates of metals' oxides they are 44 (54%) too low, and order only 8 of 14 clear pairs rightly. In our own tests, three new searches in place of the one, with an earlier and less thorough way of following them up, moved 102 barriers by 4 kJ/mol (6%) on average, 13 of them by over 10, and by at most 26. Converging and vibrating the structures again in a triple-zeta basis on every atom moved 21 smaller cases' barriers by 1.2 kJ/mol (1.4%) on average, and by at most 4. The forces leave out the grid's response. Adding it, on a finer grid, moved 34 structures' free energies by 0.3 kJ/mol on average (0.4% of a typical barrier), and by at most 3.", "separate_reactants": {"about": "The zero of every level is the cluster alone at 1 mol/L, and the etchant together with its waters at 1 mol/L, each in the continuum. That leaves out the coming together of HF and H₃O⁺ from a dilute bath, whose free energy is +21 kJ/mol by ωB97M-V at 1 mol/L, from three waters round each. The cluster's form has OH(In) and OH(In)(In) in place of the named form's O(In)(In) and OH₂(In), since none was found that is clearly lower by ωB97M-V. Its metal has taken up no more water there, so the other levels include any that it then binds.", "cluster": {"centre": "In6", "centre's_charge": 1.7, "centre's_neighbours": [{"atoms": "In6–O5", "group": "OH(In), which leaves", "length_ang": 2.131, "bond_order": 0.41, "charge": -0.91, "hydrogen_bonds_accepted": 0}, {"atoms": "In6–O7", "group": "OH", "length_ang": 2.029, "bond_order": 0.66, "charge": -0.97, "hydrogen_bonds_accepted": 0, "angle_from_the_leaving_atom": 116}, {"atoms": "In6–O8", "group": "OH", "length_ang": 2.073, "bond_order": 0.52, "charge": -0.91, "hydrogen_bonds_accepted": 1, "angle_from_the_leaving_atom": 98}, {"atoms": "In6–F9", "group": "F", "length_ang": 2.057, "bond_order": 0.43, "charge": -0.69, "hydrogen_bonds_accepted": 1, "angle_from_the_leaving_atom": 95}], "highest_filled_eV": -10.816, "lowest_empty_eV": -0.201, "imaginary_modes_counted_as_real_per_cm": ["39i"]}, "etchant_with_its_waters": {"molecules": "HF + H₃O⁺ + 3 H₂O", "highest_filled_eV": -12.274, "imaginary_modes_counted_as_real_per_cm": ["30i"]}}, "mechanism": "binding first: the metal takes a new group, beside its waters or in place of one, and the bond breaks afterwards", "lowest_path_found": [{"point": "the reactants' complex", "molecules": "In₂H₁₇O₁₀F²⁺ + F⁻", "free_energy_at_25_C_kJ_per_mol": {"ωB97M-V": -141.5, "PBE0-D3(BJ)": -114.5, "r²SCAN-D4": -142.3, "LC-ωPBE-D3(BJ)": -130.0, "ωB97M-V in C-PCM": -174.0}, "energy_without_thermal_terms_by_ωB97M-V_kJ_per_mol": -220.7, "centre": "In6", "centre's_charge": 1.65, "centre's_neighbours": [{"atoms": "In6–O5", "group": "OH(In), which leaves", "length_ang": 2.122, "bond_order": 0.42, "charge": -0.91, "hydrogen_bonds_accepted": 0}, {"atoms": "In6–O7", "group": "OH₂", "length_ang": 2.26, "bond_order": 0.29, "charge": -0.75, "hydrogen_bonds_accepted": 0, "angle_from_the_leaving_atom": 86}, {"atoms": "In6–O8", "group": "OH₂", "length_ang": 2.209, "bond_order": 0.33, "charge": -0.76, "hydrogen_bonds_accepted": 0, "angle_from_the_leaving_atom": 97}, {"atoms": "In6–F9", "group": "F", "length_ang": 2.045, "bond_order": 0.47, "charge": -0.71, "hydrogen_bonds_accepted": 0, "angle_from_the_leaving_atom": 172}, {"atoms": "In6–O13", "group": "OH₂", "length_ang": 2.283, "bond_order": 0.27, "charge": -0.71, "hydrogen_bonds_accepted": 0, "angle_from_the_leaving_atom": 87}, {"atoms": "In6–O14", "group": "OH₂", "length_ang": 2.224, "bond_order": 0.31, "charge": -0.75, "hydrogen_bonds_accepted": 0, "angle_from_the_leaving_atom": 85}]}, {"point": "saddle 1", "what": "Between the two ends of its descents, In6–F10 forms.", "unstable_mode_per_cm": "100i", "that_mode_mostly_changes": ["In6–F10"], "free_energy_at_25_C_kJ_per_mol": {"ωB97M-V": -115.0, "PBE0-D3(BJ)": -90.5, "r²SCAN-D4": -114.0, "LC-ωPBE-D3(BJ)": -102.7, "ωB97M-V in C-PCM": -138.9}, "energy_without_thermal_terms_by_ωB97M-V_kJ_per_mol": -200.8, "centre": "In6", "centre's_charge": 1.66, "centre's_neighbours": [{"atoms": "In6–O5", "group": "OH(In), which leaves", "length_ang": 2.118, "bond_order": 0.42, "charge": -0.89, "hydrogen_bonds_accepted": 0}, {"atoms": "In6–O7", "group": "OH₂", "length_ang": 2.237, "bond_order": 0.3, "charge": -0.74, "hydrogen_bonds_accepted": 0, "angle_from_the_leaving_atom": 143}, {"atoms": "In6–O8", "group": "OH₂", "length_ang": 2.246, "bond_order": 0.3, "charge": -0.72, "hydrogen_bonds_accepted": 0, "angle_from_the_leaving_atom": 84}, {"atoms": "In6–F9", "group": "F", "length_ang": 2.04, "bond_order": 0.48, "charge": -0.71, "hydrogen_bonds_accepted": 0, "angle_from_the_leaving_atom": 113}, {"atoms": "In6–F10", "group": "F", "length_ang": 2.897, "bond_order": 0.08, "charge": -0.65, "hydrogen_bonds_accepted": 3, "angle_from_the_leaving_atom": 87}, {"atoms": "In6–O14", "group": "OH", "length_ang": 2.089, "bond_order": 0.5, "charge": -0.92, "hydrogen_bonds_accepted": 1, "angle_from_the_leaving_atom": 92}]}, {"point": "intermediate 1", "what": "an intermediate with the bond whole, and a new group other than water on the metal", "molecules": "In₂H₁₅O₉F₂⁺ + H₂O", "free_energy_at_25_C_kJ_per_mol": {"ωB97M-V": -157.9, "PBE0-D3(BJ)": -126.3, "r²SCAN-D4": -154.0, "LC-ωPBE-D3(BJ)": -142.7, "ωB97M-V in C-PCM": -190.8}, "energy_without_thermal_terms_by_ωB97M-V_kJ_per_mol": -238.0, "centre": "In6", "centre's_charge": 1.63, "centre's_neighbours": [{"atoms": "In6–O5", "group": "OH(In), which leaves", "length_ang": 2.161, "bond_order": 0.36, "charge": -0.89, "hydrogen_bonds_accepted": 0}, {"atoms": "In6–O7", "group": "OH₂", "length_ang": 2.305, "bond_order": 0.26, "charge": -0.73, "hydrogen_bonds_accepted": 0, "angle_from_the_leaving_atom": 86}, {"atoms": "In6–O8", "group": "OH₂", "length_ang": 2.295, "bond_order": 0.26, "charge": -0.71, "hydrogen_bonds_accepted": 0, "angle_from_the_leaving_atom": 84}, {"atoms": "In6–F9", "group": "F", "length_ang": 2.059, "bond_order": 0.45, "charge": -0.72, "hydrogen_bonds_accepted": 0, "angle_from_the_leaving_atom": 169}, {"atoms": "In6–F10", "group": "F", "length_ang": 2.113, "bond_order": 0.37, "charge": -0.67, "hydrogen_bonds_accepted": 1, "angle_from_the_leaving_atom": 88}, {"atoms": "In6–O14", "group": "OH", "length_ang": 2.127, "bond_order": 0.43, "charge": -0.88, "hydrogen_bonds_accepted": 2, "angle_from_the_leaving_atom": 92}]}, {"point": "saddle 2", "what": "Between the two ends of its descents, In6–O7 forms and In6–O5 breaks.", "unstable_mode_per_cm": "77i", "that_mode_mostly_changes": ["O5–In6"], "free_energy_at_25_C_kJ_per_mol": {"ωB97M-V": -107.3, "PBE0-D3(BJ)": -72.4, "r²SCAN-D4": -104.2, "LC-ωPBE-D3(BJ)": -90.2, "ωB97M-V in C-PCM": -142.3}, "energy_without_thermal_terms_by_ωB97M-V_kJ_per_mol": -176.9, "centre": "In6", "centre's_charge": 1.62, "centre's_neighbours": [{"atoms": "In6–O5", "group": "OH(In), which leaves", "length_ang": 2.883, "bond_order": 0.1, "charge": -0.89, "hydrogen_bonds_accepted": 1}, {"atoms": "In6–O7", "group": "OH₂", "length_ang": 2.296, "bond_order": 0.26, "charge": -0.76, "hydrogen_bonds_accepted": 0, "angle_from_the_leaving_atom": 57}, {"atoms": "In6–O8", "group": "OH", "length_ang": 2.086, "bond_order": 0.49, "charge": -0.91, "hydrogen_bonds_accepted": 1, "angle_from_the_leaving_atom": 90}, {"atoms": "In6–F9", "group": "F", "length_ang": 2.13, "bond_order": 0.35, "charge": -0.66, "hydrogen_bonds_accepted": 1, "angle_from_the_leaving_atom": 74}, {"atoms": "In6–F10", "group": "F", "length_ang": 2.04, "bond_order": 0.47, "charge": -0.71, "hydrogen_bonds_accepted": 0, "angle_from_the_leaving_atom": 84}, {"atoms": "In6–O13", "group": "OH₂", "length_ang": 2.339, "bond_order": 0.24, "charge": -0.72, "hydrogen_bonds_accepted": 0, "angle_from_the_leaving_atom": 134}, {"atoms": "In6–O14", "group": "OH₂", "length_ang": 2.324, "bond_order": 0.25, "charge": -0.71, "hydrogen_bonds_accepted": 0, "angle_from_the_leaving_atom": 151}], "other_imaginary_modes_counted_as_real_per_cm": ["167i"]}, {"point": "the products' complex", "molecules": "InH₇O₄F₂ + InH₁₀O₆⁺", "free_energy_at_25_C_kJ_per_mol": {"ωB97M-V": -122.6, "PBE0-D3(BJ)": -93.0, "r²SCAN-D4": -120.1, "LC-ωPBE-D3(BJ)": -109.6, "ωB97M-V in C-PCM": -152.2}, "energy_without_thermal_terms_by_ωB97M-V_kJ_per_mol": -200.8, "centre": "In6", "centre's_charge": 1.64, "centre's_neighbours": [{"atoms": "In6–O5", "group": "OH(In), which leaves", "length_ang": 3.665, "bond_order": 0, "charge": -0.87, "hydrogen_bonds_accepted": 2}, {"atoms": "In6–O1", "group": "OH₂", "length_ang": 2.299, "bond_order": 0.26, "charge": -0.71, "hydrogen_bonds_accepted": 0}, {"atoms": "In6–O7", "group": "OH₂", "length_ang": 2.276, "bond_order": 0.27, "charge": -0.75, "hydrogen_bonds_accepted": 0}, {"atoms": "In6–O8", "group": "OH₂", "length_ang": 2.264, "bond_order": 0.28, "charge": -0.74, "hydrogen_bonds_accepted": 0}, {"atoms": "In6–F9", "group": "F", "length_ang": 2.063, "bond_order": 0.44, "charge": -0.72, "hydrogen_bonds_accepted": 0}, {"atoms": "In6–F10", "group": "F", "length_ang": 2.068, "bond_order": 0.44, "charge": -0.73, "hydrogen_bonds_accepted": 0}, {"atoms": "In6–O14", "group": "OH", "length_ang": 2.116, "bond_order": 0.43, "charge": -0.88, "hydrogen_bonds_accepted": 2}]}], "barrier": {"at_25_C_kJ_per_mol": {"ωB97M-V": 50.6, "PBE0-D3(BJ)": 53.9, "r²SCAN-D4": 49.8, "LC-ωPBE-D3(BJ)": 52.5, "ωB97M-V in C-PCM": 48.5}, "range_over_the_methods_kJ_per_mol": 5.4, "that_range_as_percent_of_ωB97M-V's_barrier": 11, "by_ωB97M-V_it_runs": "from intermediate 1 to saddle 2", "its_parts_by_ωB97M-V_kJ_per_mol": {"energy_in_a_vacuum": 46.4, "the_continuum": 14.7, "zero_point_energy": -7.8, "thermal_enthalpy": 2.1, "minus_T_times_entropy": -4.8}, "the_same_rise_by_the_structures'_B3LYP-D4_kJ_per_mol": 58.9}, "rates": [{"celsius": 25, "barrier_by_ωB97M-V_kJ_per_mol": 50.6, "log10_of_the_rate_per_second_with_1_mol_per_L_of_etchant_with_its_parts_together": {"ωB97M-V": 3.9, "PBE0-D3(BJ)": 3.3, "r²SCAN-D4": 4.1, "LC-ωPBE-D3(BJ)": 3.6, "ωB97M-V in C-PCM": 4.3}}, {"celsius": 80, "barrier_by_ωB97M-V_kJ_per_mol": 49.9, "log10_of_the_rate_per_second_with_1_mol_per_L_of_etchant_with_its_parts_together": {"ωB97M-V": 5.5, "PBE0-D3(BJ)": 5.0, "r²SCAN-D4": 5.6, "LC-ωPBE-D3(BJ)": 5.2, "ωB97M-V in C-PCM": 5.8}}], "net_reaction": {"about": "That bond's reaction with the neutral reagent, between separate molecules in the continuum with no explicit water, each at 1 mol/L but for water, which is pure. The form of [OH][In]([OH])(<-[OH2])[O][In]([OH])(<-[OH2])[F] that is used has OH(In) and OH(In)(In) in place of the named form's O(In)(In) and OH₂(In), since none was found that is clearly lower by ωB97M-V. Against eight measured equilibria, ωB97M-V's net reactions are 28 kJ/mol (109%) too favourable for the four in which HF replaces a borate's OH, and 6 (47%) off on average for the rest. Against the NBS tables (Wagman et al., J. Phys. Chem. Ref. Data 11, Suppl. 2, 1982), ωB97M-V in SMD hydrates a lone HF 14 kJ/mol (43%) too weakly, and a water 4 kJ/mol (16%) too strongly, which by itself makes the side with HF too high.", "smiles": "F + [OH][In]([OH])(<-[OH2])[O][In]([OH])(<-[OH2])[F] >> [OH][In](<-[OH2])([F])[F] + [OH][In]([OH])([OH])<-[OH2]", "free_energy_at_25_C_kJ_per_mol": {"ωB97M-V": -1.0, "PBE0-D3(BJ)": 4.0, "r²SCAN-D4": 3.9, "LC-ωPBE-D3(BJ)": -2.4, "CCSD(T)": 1.0, "ωB97M-V in C-PCM": 7.0}, "energy_without_thermal_terms_by_ωB97M-V_kJ_per_mol": 25.1}, "other_saddles_or_held_points": {"about": "These are the structures' own B3LYP-D4 energies, with no thermal terms, above the reactants' complex. None is on the paths above.", "list": [{"between": ["intermediate 1", "an intermediate with the bond whole, and a new group other than water on the metal"], "is_a_saddle": true, "energy_kJ_per_mol": 32.5, "changing_bonds_ang": ["O–H 1.22", "O–H 1.50", "O–H 1.21", "O–H 1.05"]}, {"between": ["the products' complex", "an intermediate with the bond whole, and a new group other than water on the metal"], "is_a_saddle": true, "energy_kJ_per_mol": 33.9, "changing_bonds_ang": ["O–In 3.38"]}]}, "starts_in_the_search": 11443, "doubts": ["Some of these results are doubtful; see the notes after them."], "series": ["M(OH)F(H₂O)–OM(OH)₂(H₂O), in which what changes is the element M", "In(OH)F(H₂O)–OIn(OH)₂(H₂O) with each etchant"], "structures_ang": {"the separate cluster": ["O 1.362 -1.189 -1.980", "In 1.583 -0.942 0.025", "O 3.038 -1.439 1.338", "O -0.219 -1.883 0.859", "O 0.842 1.060 0.247", "In -1.129 1.409 -0.484", "O -1.725 3.348 -0.509", "O -2.070 -0.163 0.486", "F -0.717 0.744 -2.386", "H 0.657 -0.564 -2.248", "H 3.899 -1.431 0.889", "H -0.157 -2.095 1.805", "H -1.025 -1.245 0.742", "H -2.484 3.456 0.086", "H -2.840 -0.479 -0.012", "H 0.984 1.413 1.141"], "the reactants' complex": ["O 0.746 -1.884 1.301", "In -0.309 -1.474 -0.488", "O 1.358 -1.271 -1.762", "O -1.694 -1.508 -2.313", "O -0.476 0.680 -0.447", "In 1.047 1.841 0.466", "O -0.532 2.470 1.955", "O 1.659 0.352 1.979", "F 2.435 3.177 1.151", "F -2.486 0.996 1.308", "O -0.679 -3.719 -0.709", "O -2.293 -1.440 0.624", "O 0.465 3.501 -0.989", "O 2.389 0.964 -1.076", "H 0.454 4.394 -0.604", "H 1.963 -2.024 -1.679", "H -0.781 3.406 1.894", "H -1.453 -0.845 -2.981", "H -1.377 1.931 1.777", "H 2.622 0.282 2.076", "H 1.304 -0.609 1.742", "H 3.304 0.847 -0.775", "H 0.054 -4.261 -0.370", "H -1.313 0.899 0.022", "H -0.828 -4.016 -1.623", "H -2.438 -0.502 0.986", "H -2.296 -2.036 1.391", "H -2.624 -1.327 -2.092", "H -0.416 3.372 -1.380", "H 0.150 -2.224 1.985", "H 2.045 0.029 -1.368"], "saddle 1": ["O 0.557 -2.018 0.351", "In -1.266 -1.254 -0.705", "O -0.064 -1.150 -2.588", "O -2.110 -3.115 -0.987", "O -0.769 0.823 -0.576", "In 1.161 1.690 -0.507", "O 3.056 1.726 0.683", "O 0.345 2.771 1.285", "F 1.272 3.458 -1.520", "F 1.751 -0.203 1.605", "O -3.163 -0.462 -1.721", "O -2.172 -0.888 1.339", "O -0.420 0.630 2.701", "O 1.912 0.278 -1.850", "H 1.084 -1.303 0.840", "H 0.240 -2.021 -2.891", "H 2.827 0.909 1.217", "H -1.548 -3.784 -0.568", "H 3.834 1.499 0.146", "H 1.011 3.300 1.755", "H -0.006 2.107 1.942", "H 0.781 -0.593 -2.380", "H -3.594 -1.103 -2.310", "H -1.410 1.309 -0.035", "H -3.018 0.335 -2.259", "H -1.562 -0.348 1.918", "H -2.366 -1.704 1.828", "H -0.428 0.609 3.670", "H 0.453 0.239 2.411", "H 1.178 -2.452 -0.256", "H 2.436 0.714 -2.539"], "intermediate 1": ["O -0.987 1.075 -2.451", "In -1.418 -0.614 -1.007", "O 0.471 -1.600 -1.701", "O -1.421 -2.086 0.718", "O -0.492 0.709 0.374", "In 1.588 1.293 0.339", "O 1.609 0.722 2.572", "O 0.797 3.291 1.148", "F 3.447 2.160 0.517", "F 1.277 1.966 -1.640", "O 0.960 -1.867 1.923", "O -2.677 -1.682 -2.239", "O -3.348 0.434 -0.318", "O 2.210 -0.694 -0.092", "H -0.089 1.467 -2.226", "H 0.684 -1.370 -2.620", "H -0.940 0.786 -3.377", "H -0.543 -2.083 1.201", "H 0.981 1.233 3.111", "H 1.298 4.070 0.853", "H -1.574 -3.002 0.435", "H 1.316 -0.221 2.624", "H 1.544 -1.595 1.156", "H -0.775 0.512 1.280", "H -4.125 -0.147 -0.262", "H 1.367 -2.654 2.316", "H -2.171 -2.387 -2.672", "H -3.275 0.862 0.552", "H -0.126 3.462 0.894", "H 3.156 -0.773 -0.286", "H 1.256 -1.265 -1.124"], "saddle 2": ["O 3.649 -0.305 -0.353", "In 1.759 0.966 -0.807", "O 2.606 1.610 -2.573", "O -0.063 2.286 -1.027", "O 0.981 0.236 0.980", "In -1.746 -0.698 0.966", "O 0.059 -2.064 1.351", "O -1.554 -1.223 -1.044", "F -1.848 1.382 0.521", "F -1.682 -0.289 2.964", "O 2.803 2.670 0.371", "O 0.817 -0.767 -1.841", "O -2.788 -2.718 1.519", "O -4.029 -0.289 0.835", "H 3.451 -1.110 0.155", "H 3.212 2.346 -2.400", "H 4.121 -0.607 -1.147", "H -0.412 2.319 -1.931", "H 0.222 -2.661 0.603", "H -2.173 -0.702 -1.578", "H -0.810 1.948 -0.438", "H 0.693 -1.281 1.239", "H 2.593 3.555 0.028", "H 1.214 0.781 1.746", "H -2.152 -3.439 1.657", "H 2.565 2.697 1.313", "H 0.813 -0.678 -2.807", "H -3.399 -3.042 0.836", "H -0.162 -0.946 -1.551", "H -4.559 -0.646 1.568", "H -4.180 0.671 0.845"], "the products' complex": ["O 2.900 -0.031 3.184", "In -1.529 -0.724 -1.091", "O 0.597 -0.969 -1.846", "O -0.749 -1.670 0.812", "O -0.980 1.179 -0.406", "In 2.318 0.907 1.168", "O 0.184 1.120 1.931", "O 1.513 1.859 -0.722", "F 2.629 2.764 2.012", "F 4.260 0.775 0.468", "O -2.221 0.303 -3.033", "O -3.559 -0.375 -0.053", "O -2.255 -2.458 -1.928", "O 1.734 -1.012 0.495", "H 3.332 0.591 3.795", "H 1.185 -1.019 -1.021", "H 2.140 -0.388 3.675", "H -1.131 -1.270 1.610", "H 0.067 1.960 2.404", "H 1.900 1.469 -1.523", "H 0.246 -1.462 0.840", "H -0.407 1.172 1.113", "H -2.324 -0.303 -3.786", "H -1.665 1.843 -0.575", "H -2.112 -3.193 -1.313", "H -1.621 1.003 -3.341", "H -3.802 0.561 0.050", "H -4.309 -0.793 -0.510", "H 0.524 1.643 -0.753", "H 2.418 -1.676 0.666", "H 0.718 -1.806 -2.321"]}, "notes_on_the_results": {"doubts": ["For saddle 2: a further imaginary mode of 167i cm⁻¹ remained, though it was pushed along that mode and relaxed again."]}, "run_times": ["search by a learned potential (OrbMol-v2) plus a model of solvation (31 atoms): 795 s on 32 vCPUs (AMD EPYC).", "convergence of saddles, with the descents to their ends, by B3LYP-D4 in C-PCM water, in PySCF, 10 runs (31 atoms): 855 to 1,184 s each on 16 vCPUs (AMD EPYC, Intel Xeon).", "relaxation of the lowest candidates by B3LYP-D4 in C-PCM water, in PySCF, 6 runs (31 atoms): 519 to 1,030 s each on 16 vCPUs (AMD EPYC, Intel Xeon).", "search by a learned potential (OrbMol-v2) plus a model of solvation, 7 runs (15 to 31 atoms): 52 to 1,784 s each on 16 vCPUs (AMD EPYC, Intel Xeon).", "vibrations by B3LYP-D4 in C-PCM water, in PySCF, 5 runs (31 atoms): 973 to 1,635 s each on 32 vCPUs (AMD EPYC, Intel Xeon).", "def2-TZVPD single points in PySCF, in four functionals in SMD water, and in ωB97M-V also in C-PCM and a vacuum, 12 runs (31 atoms): 858 to 1,652 s each on 8 vCPUs (AMD EPYC, Intel Xeon).", "relaxation of the lowest candidates by B3LYP-D4 in C-PCM water, in PySCF, 2 runs (16 atoms): 191 to 359 s each on 8 vCPUs (AMD EPYC).", "vibrations by B3LYP-D4 in C-PCM water, in PySCF, 2 runs (16 atoms): 294 to 314 s each on 16 vCPUs (AMD EPYC).", "def2-TZVPD single points in PySCF, in four functionals in SMD water, and in ωB97M-V also in C-PCM and a vacuum, 6 runs (2 to 16 atoms): 11 to 445 s each on 4 vCPUs (AMD EPYC).", "relaxation of the lowest candidates by B3LYP-D4 in C-PCM water, in PySCF, 9 runs (2 to 15 atoms): 12 to 165 s each on 4 vCPUs (AMD EPYC, Intel Xeon).", "vibrations by B3LYP-D4 in C-PCM water, in PySCF, 4 runs (2 to 15 atoms): 7 to 311 s each on 4 vCPUs (AMD EPYC).", "search by a learned potential (OrbMol-v2) plus a model of solvation, 3 runs (2 to 10 atoms): 11 to 211 s each on 4 vCPUs (AMD EPYC)."]}